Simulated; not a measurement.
{"material": "Fm-3m HoAs(100) on C2/m Nb₂Se(001)", "family": "joints between two conductors", "design": {"substrate": "Nb2Se", "film": "HoAs", "fit": 1}, "method": "One abrupt interface between two stoichiometric slabs in vacuum, at 0 K, with the film strained to the substrate. Indices are on the axes of each space group's standard setting. Each crystal was relaxed beforehand in r²SCAN+rVV10 in VASP. The learned potential PET-MAD ranked its faces and endings, and with D3 chose the arrangement, and but for magnetic metals and some other magnets set the film's thinning and inner displacements and each slab's far face, which DFT holds as they are. r²SCAN+rVV10 in our DFT code (PAW, 480 eV, dipole correction) relaxed up to 6 Å on each side of the interface, and the same atoms of each slab alone, for up to three pairs of endings. The values are those of the pair with the highest work of separation less the cost of its two cuts, which is the potential's less what the bare slabs gain in DFT.", "check_against_measurements": {"summary": "The works were compared with published values for 30 pairs. The 6 pairs of solid elements, whose values rest on estimated surface energies, were 0.27 J/m² off (root mean square), but the 24 of a metal on a carbide, nitride or boride, mostly measured as liquid drops and then raised by 28% (the median by which the solid metals' calculated surface energies exceed their liquids' measured surface tensions), were 1.3 J/m² too high on average, and their differences hardly beat predicting none (1.15 against 1.26 J/m²). The work functions of 41 faces, nearly all of elements, were 0.31 eV off, and 0.11 eV too low on average. Works between other compounds, and the distance, are unchecked. About a fifth of the library was added after this comparison: most of its magnets, ordered alloys and semimetals, every crystal of over 24 atoms, and those with Pr, Nd or a noble gas.", "properties": {"work of separation": {"bar": "missed, with an error in a change of 1.18 J/m², against a bar of 0.45 and 1.44 for predicting no change", "least_change_taken_as_resolved": "1.45 J/m²"}, "contact potential": {"bar": "missed, with an error in a change of 0.41 eV, against a bar of 0.30 and 0.82 for predicting no change", "least_change_taken_as_resolved": "0.45 eV"}}}, "known_limit": "Where our DFT code holds a lanthanide's 4f shell in the core, it uses pslibrary's PAW files with an added f projector. That projector was set by agreement with VASP, so a repeat in VASP isn't wholly independent.", "warnings": ["The 4f electrons of Ho are held in the core, as for a trivalent atom, by pslibrary's PAW files with an added f projector that was set by agreement with VASP.", "Nothing tests how far the two crystals would react in time, or whether this interface could be grown. Other faces, endings or oxygen contents can give very different values."], "caution": "Some of these results are doubtful; see the notes after them.", "substrate": {"formula": "Nb2Se", "space_group": "C2/m", "lattice_lengths_A": [13.995, 3.426, 9.312], "face": "(001)", "cells_in_the_ending": 1, "outer_planes_before_relaxing": "NbSe, Se at 0.6 Å, Nb₂ at 2.3 Å, Nb at 2.6 Å", "on_the_relaxed_bare_face": "each element's outermost atom lies at a depth of 0.0 Å for Se and 0.2 Å for Nb", "bare_work_function_eV": 3.64}, "film": {"formula": "HoAs", "space_group": "Fm-3m", "lattice_lengths_A": [5.763, 5.763, 5.763], "face": "(100)", "cells_in_the_ending": 1, "outer_planes_before_relaxing": "HoAs, HoAs at 2.9 Å", "on_the_relaxed_bare_face": "each element's outermost atom lies at a depth of 0.0 Å for As and 0.2 Å for Ho", "note": "The lattice lengths are the unstrained crystal's, and the bare levels the strained film's.", "bare_work_function_eV": 3.99}, "fit": "9 cells of HoAs(100) on 6 of Nb₂Se(001), with [01-3] along [130], in 143.9 Å² and 216 atoms; the film is strained by +1.0% and −4.7% in the plane and +0.8% along its normal", "values": {"work_of_separation_J_per_m2": 0.96, "shortest_distance_across_A": 2.86, "contact_potential_eV": 0.35}, "standard_errors": {}, "definitions": {"work_of_separation_J_per_m2": "The energy to part the interface into two relaxed slabs, with the film still strained.", "shortest_distance_across_A": "The shortest distance between an atom of the substrate and one of the film.", "contact_potential_eV": "The film's work function less the substrate's, on the bare faces that join."}, "search": ["the learned potential PET-MAD, with D3's dispersion, relaxed 32 placings, and has a work of separation of 1.08 J/m² for this one", "Nb₂Se ends, before relaxing and in one cell of its face, in NbSe, Se at 0.6 Å, Nb₂ at 2.3 Å, Nb at 2.6 Å", "HoAs ends, before relaxing and in one cell of its face, in HoAs, HoAs at 2.9 Å", "the potential has no spin, and was given Y in place of Ho"], "other_endings": [], "bonding": "shortest distance across 2.86 Å (As–Nb, the film's atom first); contacts within 1.17 times their covalent radii and 0.7 Å of both atoms' shortest: As–Nb 4.9 per nm² at 2.86–3.15 Å, Ho–Se 9.0 per nm² at 2.99–3.65 Å, Ho–Nb 5.6 per nm² at 3.31–3.56 Å", "structure": {"cell_A": [[-5.14, 6.998, 0.0], [-15.419, -6.998, 0.0], [0.0, 0.0, 40.96]], "symbols": "Nb Se Se Nb Nb Nb Nb Nb Nb Se Se Nb Nb Se Se Nb Nb Nb Nb Nb Nb Se Se Nb Nb Se Se Nb Nb Nb Nb Nb Nb Se Se Nb Nb Se Se Nb Nb Nb Nb Nb Nb Se Se Nb Nb Se Se Nb Nb Nb Nb Nb Nb Se Se Nb Nb Se Se Nb Nb Nb Nb Nb Nb Se Se Nb Nb Se Se Nb Nb Nb Nb Nb Nb Se Se Nb Nb Se Se Nb Nb Nb Nb Nb Nb Se Se Nb Nb Se Se Nb Nb Nb Nb Nb Nb Se Se Nb Nb Se Se Nb Nb Nb Nb Nb Nb Se Se Nb Nb Se Se Nb Nb Nb Nb Nb Nb Se Se Nb Nb Se Se Nb Nb Nb Nb Nb Nb Se Se Nb Ho As Ho As Ho As Ho As Ho As Ho As Ho As Ho As Ho As Ho As Ho As Ho As Ho As Ho As Ho As Ho As Ho As Ho As Ho As Ho As Ho As Ho As Ho As Ho As Ho As Ho As Ho As Ho As Ho As Ho As Ho As Ho As Ho As Ho As Ho As Ho As", "substrate_atoms": 144, "positions_from_the_learned_potential_A": [[-10.28, -3.77, 6.87], [-17.14, 1.23, 6.65], [-12.0, -1.76, 7.04], [-15.42, 0.49, 8.69], [-12.0, -4.08, 8.91], [-10.28, -1.78, 9.1], [-17.13, 0.61, 11.02], [-10.28, -4.16, 11.21], [-11.99, -1.76, 11.42], [-15.42, 0.57, 13.01], [-10.28, -2.43, 13.41], [-11.99, -4.43, 13.57], [-10.28, -3.39, 15.86], [-11.99, -5.39, 16.02], [-11.99, -1.39, 16.42], [-15.42, 0.94, 18.01], [-11.99, -3.66, 18.22], [-10.27, -1.41, 18.42], [-17.19, 1.05, 20.37], [-10.3, -3.73, 20.57], [-12.03, -1.29, 20.68], [-15.54, 1.09, 22.39], [-10.35, -1.93, 22.67], [-12.12, -3.87, 22.78], [-12.0, 3.22, 6.87], [-13.71, 1.23, 6.65], [-8.57, -1.76, 7.04], [-11.99, 0.49, 8.69], [-13.71, 2.92, 8.91], [-6.86, -1.78, 9.1], [-13.71, 0.61, 11.02], [-11.99, 2.84, 11.21], [-8.57, -1.76, 11.42], [-11.99, 0.57, 13.01], [-6.85, -2.43, 13.41], [-13.71, 2.57, 13.57], [-11.99, 3.61, 15.86], [-13.71, 1.61, 16.02], [-8.57, -1.39, 16.42], [-11.99, 0.94, 18.01], [-8.57, -3.66, 18.22], [-6.85, -1.44, 18.42], [-13.75, 1.03, 20.39], [-12.02, 3.22, 20.57], [-8.54, -1.37, 20.75], [-12.03, 1.04, 22.35], [-6.78, -2.18, 22.79], [-13.86, 3.01, 23.02], [-8.57, 3.22, 6.87], [-10.28, 1.23, 6.65], [-5.14, -1.76, 7.04], [-8.57, 0.49, 8.69], [-10.28, 2.92, 8.91], [-8.57, 5.22, 9.1], [-10.28, 0.61, 11.02], [-8.57, 2.84, 11.21], [-5.14, -1.76, 11.42], [-8.57, 0.57, 13.01], [-8.57, 4.57, 13.41], [-10.28, 2.57, 13.57], [-8.57, 3.61, 15.86], [-10.28, 1.61, 16.02], [-5.14, -1.39, 16.42], [-8.57, 0.94, 18.01], [-10.28, 3.34, 18.22], [-3.43, -1.43, 18.42], [-10.27, 0.98, 20.38], [-8.54, 3.2, 20.54], [-5.11, -1.41, 20.78], [-8.44, 0.86, 22.37], [-8.46, 4.85, 22.77], [-10.12, 2.83, 22.81], [-5.14, 3.22, 6.87], [-6.86, 1.23, 6.65], [-6.86, 5.24, 7.04], [-5.14, 0.49, 8.69], [-6.86, 2.92, 8.91], [-5.14, 5.22, 9.1], [-6.85, 0.61, 11.02], [-5.14, 2.84, 11.21], [-6.85, 5.24, 11.42], [-5.14, 0.57, 13.01], [-5.14, 4.57, 13.41], [-6.85, 2.57, 13.57], [-5.14, 3.61, 15.86], [-6.85, 1.61, 16.02], [-6.85, 5.61, 16.42], [-5.14, 0.94, 18.01], [-6.85, 3.34, 18.22], [-5.14, 5.58, 18.4], [-6.79, 0.95, 20.34], [-5.1, 3.22, 20.5], [-6.83, 5.63, 20.74], [-5.02, 0.88, 22.34], [-5.06, 4.9, 22.69], [-6.72, 2.86, 22.72], [-17.14, -3.77, 6.87], [-3.43, 1.23, 6.65], [-18.85, -1.76, 7.04], [-1.72, 0.49, 8.69], [-3.43, 2.92, 8.91], [-17.14, -1.78, 9.1], [-3.43, 0.61, 11.02], [-17.13, -4.16, 11.21], [-18.85, -1.76, 11.42], [-1.71, 0.57, 13.01], [-17.13, -2.43, 13.41], [-3.43, 2.57, 13.57], [-17.13, -3.39, 15.86], [-3.43, 1.61, 16.02], [-18.85, -1.39, 16.42], [-1.71, 0.94, 18.01], [-3.43, 3.34, 18.22], [-17.14, -1.39, 18.38], [-3.38, 0.98, 20.32], [-17.14, -3.72, 20.47], [-18.88, -1.29, 20.68], [-1.7, 0.87, 22.36], [-17.17, -1.87, 22.6], [-3.25, 2.95, 22.74], [-13.71, -3.77, 6.87], [-15.42, -5.76, 6.65], [-15.42, -1.76, 7.04], [-18.85, 0.49, 8.69], [-15.42, -4.08, 8.91], [-13.71, -1.78, 9.1], [-15.42, -6.39, 11.02], [-13.71, -4.16, 11.21], [-15.42, -1.76, 11.42], [-18.85, 0.57, 13.01], [-13.71, -2.43, 13.41], [-15.42, -4.43, 13.57], [-13.71, -3.39, 15.86], [-15.42, -5.39, 16.02], [-15.42, -1.39, 16.42], [-13.71, -6.06, 18.01], [-15.42, -3.66, 18.22], [-13.7, -1.39, 18.39], [-15.43, -5.97, 20.33], [-13.73, -3.71, 20.52], [-15.46, -1.27, 20.64], [-13.8, -5.9, 22.42], [-13.85, -1.91, 22.64], [-15.62, -3.96, 22.71], [-5.66, 2.41, 34.15], [-3.38, 0.86, 34.31], [-3.38, 0.86, 31.34], [-5.66, 2.41, 31.31], [-5.7, 2.42, 28.35], [-3.39, 0.9, 28.41], [-3.43, 0.82, 25.53], [-5.76, 2.45, 25.34], [-9.66, 1.64, 34.15], [-7.37, 0.08, 34.31], [-7.37, 0.08, 31.34], [-9.66, 1.63, 31.31], [-9.67, 1.65, 28.36], [-7.41, 0.1, 28.36], [-7.42, 0.09, 25.38], [-9.72, 1.7, 25.39], [-5.09, -1.47, 34.15], [-7.94, 3.97, 34.31], [-7.94, 3.97, 31.34], [-5.09, -1.48, 31.31], [-5.11, -1.44, 28.46], [-7.97, 3.98, 28.46], [-8.01, 4.06, 25.6], [-5.13, -1.39, 25.67], [-13.66, 0.86, 34.15], [-11.37, -0.7, 34.31], [-11.37, -0.7, 31.34], [-13.66, 0.85, 31.31], [-13.64, 0.85, 28.38], [-11.37, -0.7, 28.33], [-11.35, -0.73, 25.37], [-13.6, 0.92, 25.38], [-9.09, -2.25, 34.15], [-11.94, 3.19, 34.31], [-11.94, 3.19, 31.34], [-9.09, -2.26, 31.31], [-9.09, -2.26, 28.41], [-11.95, 3.19, 28.49], [-11.91, 3.27, 25.69], [-9.08, -2.34, 25.53], [-17.65, 0.08, 34.15], [-15.37, -1.48, 34.31], [-15.37, -1.48, 31.34], [-17.65, 0.08, 31.31], [-17.64, 0.05, 28.42], [-15.34, -1.5, 28.32], [-15.31, -1.48, 25.36], [-17.62, 0.0, 25.58], [-13.08, -3.03, 34.15], [-10.8, -4.59, 34.31], [-10.8, -4.59, 31.34], [-13.08, -3.03, 31.31], [-13.06, -3.04, 28.37], [-10.79, -4.61, 28.49], [-10.78, -4.69, 25.68], [-12.99, -3.13, 25.45], [-6.23, 6.3, 34.15], [-3.95, 4.74, 34.31], [-3.95, 4.74, 31.34], [-6.23, 6.3, 31.31], [-6.24, 6.31, 28.43], [-3.95, 4.72, 28.41], [-4.0, 4.79, 25.53], [-6.26, 6.34, 25.61], [-17.08, -3.81, 34.15], [-14.8, -5.36, 34.31], [-14.8, -5.36, 31.34], [-17.08, -3.81, 31.31], [-17.07, -3.81, 28.36], [-14.79, -5.36, 28.42], [-14.73, -5.44, 25.55], [-17.08, -3.88, 25.18]], "relaxed_positions_A": [[-10.28, -3.77, 6.87], [-17.14, 1.23, 6.65], [-12.0, -1.76, 7.04], [-15.42, 0.49, 8.69], [-12.0, -4.08, 8.91], [-10.28, -1.78, 9.1], [-17.13, 0.61, 11.02], [-10.28, -4.16, 11.21], [-11.99, -1.76, 11.42], [-15.42, 0.57, 13.01], [-10.28, -2.43, 13.41], [-11.99, -4.43, 13.57], [-10.28, -3.39, 15.86], [-11.99, -5.39, 16.02], [-11.99, -1.39, 16.42], [-15.42, 0.94, 18.01], [-11.99, -3.66, 18.22], [-10.27, -1.42, 18.43], [-17.2, 1.06, 20.34], [-10.31, -3.7, 20.56], [-12.05, -1.28, 20.67], [-15.51, 1.09, 22.33], [-10.36, -1.91, 22.68], [-12.08, -3.88, 22.77], [-12.0, 3.22, 6.87], [-13.71, 1.23, 6.65], [-8.57, -1.76, 7.04], [-11.99, 0.49, 8.69], [-13.71, 2.92, 8.91], [-6.86, -1.78, 9.1], [-13.71, 0.61, 11.02], [-11.99, 2.84, 11.21], [-8.57, -1.76, 11.42], [-11.99, 0.57, 13.01], [-6.85, -2.43, 13.41], [-13.71, 2.57, 13.57], [-11.99, 3.61, 15.86], [-13.71, 1.61, 16.02], [-8.57, -1.39, 16.42], [-11.99, 0.94, 18.01], [-8.57, -3.66, 18.22], [-6.85, -1.44, 18.43], [-13.75, 1.05, 20.33], [-12.01, 3.26, 20.54], [-8.54, -1.34, 20.71], [-12.05, 1.08, 22.32], [-6.81, -2.15, 22.78], [-13.88, 3.03, 23.02], [-8.57, 3.22, 6.87], [-10.28, 1.23, 6.65], [-5.14, -1.76, 7.04], [-8.57, 0.49, 8.69], [-10.28, 2.92, 8.91], [-8.57, 5.22, 9.1], [-10.28, 0.61, 11.02], [-8.57, 2.84, 11.21], [-5.14, -1.76, 11.42], [-8.57, 0.57, 13.01], [-8.57, 4.57, 13.41], [-10.28, 2.57, 13.57], [-8.57, 3.61, 15.86], [-10.28, 1.61, 16.02], [-5.14, -1.39, 16.42], [-8.57, 0.94, 18.01], [-10.28, 3.34, 18.22], [-3.42, -1.44, 18.43], [-10.26, 1.02, 20.36], [-8.54, 3.23, 20.53], [-5.11, -1.37, 20.74], [-8.47, 0.87, 22.36], [-8.49, 4.9, 22.78], [-10.14, 2.88, 22.77], [-5.14, 3.22, 6.87], [-6.86, 1.23, 6.65], [-6.86, 5.24, 7.04], [-5.14, 0.49, 8.69], [-6.86, 2.92, 8.91], [-5.14, 5.22, 9.1], [-6.85, 0.61, 11.02], [-5.14, 2.84, 11.21], [-6.85, 5.24, 11.42], [-5.14, 0.57, 13.01], [-5.14, 4.57, 13.41], [-6.85, 2.57, 13.57], [-5.14, 3.61, 15.86], [-6.85, 1.61, 16.02], [-6.85, 5.61, 16.42], [-5.14, 0.94, 18.01], [-6.85, 3.34, 18.22], [-5.14, 5.57, 18.41], [-6.79, 0.98, 20.34], [-5.12, 3.24, 20.5], [-6.82, 5.63, 20.72], [-5.02, 0.94, 22.34], [-5.06, 4.9, 22.71], [-6.79, 2.9, 22.72], [-17.14, -3.77, 6.87], [-3.43, 1.23, 6.65], [-18.85, -1.76, 7.04], [-1.72, 0.49, 8.69], [-3.43, 2.92, 8.91], [-17.14, -1.78, 9.1], [-3.43, 0.61, 11.02], [-17.13, -4.16, 11.21], [-18.85, -1.76, 11.42], [-1.71, 0.57, 13.01], [-17.13, -2.43, 13.41], [-3.43, 2.57, 13.57], [-17.13, -3.39, 15.86], [-3.43, 1.61, 16.02], [-18.85, -1.39, 16.42], [-1.71, 0.94, 18.01], [-3.43, 3.34, 18.22], [-17.13, -1.39, 18.4], [-3.38, 1.0, 20.31], [-17.15, -3.7, 20.46], [-18.89, -1.3, 20.67], [-1.72, 0.86, 22.35], [-17.17, -1.86, 22.61], [-3.22, 2.97, 22.72], [-13.71, -3.77, 6.87], [-15.42, -5.76, 6.65], [-15.42, -1.76, 7.04], [-18.85, 0.49, 8.69], [-15.42, -4.08, 8.91], [-13.71, -1.78, 9.1], [-15.42, -6.39, 11.02], [-13.71, -4.16, 11.21], [-15.42, -1.76, 11.42], [-18.85, 0.57, 13.01], [-13.71, -2.43, 13.41], [-15.42, -4.43, 13.57], [-13.71, -3.39, 15.86], [-15.42, -5.39, 16.02], [-15.42, -1.39, 16.42], [-13.71, -6.06, 18.01], [-15.42, -3.66, 18.22], [-13.7, -1.41, 18.4], [-15.44, -5.97, 20.34], [-13.73, -3.7, 20.5], [-15.46, -1.27, 20.63], [-13.81, -5.88, 22.4], [-13.86, -1.95, 22.66], [-15.66, -3.96, 22.68], [-5.68, 2.42, 34.1], [-3.39, 0.86, 34.26], [-3.39, 0.86, 31.29], [-5.68, 2.42, 31.26], [-5.71, 2.43, 28.36], [-3.4, 0.9, 28.39], [-3.46, 0.84, 25.56], [-5.81, 2.45, 25.37], [-9.67, 1.64, 34.1], [-7.39, 0.09, 34.26], [-7.39, 0.08, 31.29], [-9.67, 1.64, 31.26], [-9.68, 1.65, 28.37], [-7.42, 0.09, 28.36], [-7.44, 0.1, 25.48], [-9.73, 1.71, 25.39], [-5.11, -1.47, 34.1], [-7.96, 3.97, 34.26], [-7.96, 3.97, 31.29], [-5.1, -1.47, 31.26], [-5.12, -1.45, 28.44], [-7.98, 3.98, 28.44], [-8.04, 4.07, 25.62], [-5.16, -1.38, 25.63], [-13.67, 0.86, 34.1], [-11.39, -0.69, 34.26], [-11.39, -0.69, 31.29], [-13.67, 0.86, 31.26], [-13.65, 0.85, 28.37], [-11.38, -0.69, 28.31], [-11.36, -0.73, 25.41], [-13.61, 0.92, 25.34], [-9.1, -2.25, 34.1], [-11.96, 3.2, 34.26], [-11.96, 3.19, 31.29], [-9.1, -2.25, 31.26], [-9.11, -2.25, 28.4], [-11.96, 3.19, 28.47], [-11.92, 3.27, 25.7], [-9.08, -2.33, 25.5], [-17.67, 0.09, 34.1], [-15.38, -1.47, 34.26], [-15.38, -1.47, 31.29], [-17.67, 0.08, 31.26], [-17.66, 0.06, 28.4], [-15.36, -1.49, 28.29], [-15.32, -1.5, 25.33], [-17.62, 0.02, 25.53], [-13.1, -3.02, 34.1], [-10.81, -4.58, 34.26], [-10.81, -4.58, 31.29], [-13.1, -3.03, 31.26], [-13.09, -3.03, 28.37], [-10.8, -4.6, 28.47], [-10.77, -4.67, 25.71], [-12.99, -3.12, 25.48], [-6.25, 6.31, 34.1], [-3.96, 4.75, 34.26], [-3.96, 4.75, 31.29], [-6.25, 6.3, 31.26], [-6.25, 6.31, 28.4], [-3.96, 4.73, 28.37], [-4.03, 4.78, 25.52], [-6.28, 6.35, 25.57], [-17.1, -3.8, 34.1], [-14.81, -5.36, 34.26], [-14.81, -5.36, 31.29], [-17.1, -3.8, 31.26], [-17.09, -3.8, 28.36], [-14.81, -5.35, 28.4], [-14.74, -5.43, 25.58], [-17.1, -3.88, 25.18]], "largest_force_eV_per_A": 0.035}, "notes_on_the_results": {"warnings": ["HoAs has few states at its Fermi level, which its faces, strain or doping can therefore move, and it's calculated without spin–orbit coupling."]}, "run_times": ["structure search with the learned potential PET-MAD and D3 (216 atoms): 194 s on 16 vCPUs (AMD EPYC).", "r²SCAN+rVV10 relaxation of a slab in our DFT code, 3 runs (72 to 216 atoms): 115 to 1,292 s each on 16 vCPUs (AMD EPYC).", "r²SCAN+rVV10 single point of a slab in our DFT code (216 atoms): 627 s on 60 vCPUs (Intel Xeon).", "r²SCAN+rVV10 single point of a slab in our DFT code, 2 runs (72 to 144 atoms): 102 to 127 s each on 16 vCPUs (AMD EPYC)."]}